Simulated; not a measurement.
{"formula": "CrN", "space_group": "P-6m2", "property": "phonon-limited electrical resistivity", "method": {"name": "An attempt at harmonic phonons and their coupling to each spin's electrons by linear response in PBEsol, without spin–orbit coupling", "program": "dft", "known_error": "It leaves out magnons and disorder of the spins, and in our tests it gave 0.24 to 0.79 times the measured resistivities of seven magnets that are ordered at 300 K, and Fe's current a polarisation of 21%, against 77% measured in a film (arXiv:2412.20531)."}, "notes": ["It's in PBEsol since the DFT code's linear response in r²SCAN doesn't take magnets.", "The remaining notes are on the crystal's structure and ground state.", "r²SCAN can give a metal moments that are too large, or that the real one lacks, and can choose the wrong order."], "caution": "The crystal's structure or ground state is in some doubt; see the notes after the results.", "values": {"resistivity_300K_microohm_cm": null}, "structure": {"cell": {"a": 2.745, "c": 2.6}, "sites": [["Cr", "1a", 0, 0, 0], ["N", "1d", "1/3", "2/3", 0.5]], "relaxed_in": "r²SCAN", "starting_structure": "a calculated one from the Alexandria database"}, "ground_state": {"method": "r²SCAN", "program": "dft", "energy_above_hull_meV_per_atom": 333, "magnetic_order": "antiferromagnetic"}, "notes_on_the_results": {"notes": ["No value is given. PBEsol loses its moments, so the response would be of another state than the ground state's. Either state may be the real one.", "The remaining notes are on the crystal's structure and ground state.", "The crystal lies 333 meV per atom above another structure of this formula, a measured one (COD 9016422) in space group Fm-3m.", "In its magnetic order, a distortion strains the crystal by up to 0.8% and shifts atoms by up to 0.05 Å, which is averaged out in the structure that is given."]}, "run_times": {"this_property": ["PBEsol single point, 2 runs (8 atoms, spin-polarised): 6 s (144 k-points) and 19 s (1,372 k-points) on 4 vCPUs (AMD EPYC).", "PBEsol relaxation (8 atoms, 576 k-points, 7 steps): 18 s on 4 vCPUs (AMD EPYC).", "PBEsol relaxation (8 atoms, 1,372 k-points, 5 steps): 13 s on 16 vCPUs (AMD EPYC).", "Together these used 6.3 vCPU-minutes."]}}